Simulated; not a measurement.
{"formula": "Bi12SiO20", "space_group": "I23", "property": "point defect", "of": {"defect": "As on Si's site"}, "method": {"name": "HSE06 supercell at one k-point, with the atoms held where r²SCAN left them after a search in PBEsol, and corrected for its size", "program": "VASP 6.6.1, with our DFT code for the band gap and the permittivities, and pydefect 0.10.1 for the correction", "known_error": "Twenty donors' levels were 0.13 eV from measured ones on average, but the eight deeper than 0.1 eV were 0.3 off and the worst 1.2."}, "notes": ["Charges from +1 to −1 were calculated, in a supercell of 66 atoms whose images lie 10.1 Å apart. There, at one mean-value k-point, away from Γ, VASP relaxed nine defect structures with PBEsol, and then, with r²SCAN, the best at each charge that the defect held. A relaxation stops, often at its first step in the second functional, once it is predicted to gain under 4 meV more in the first or 8 meV in the second, and that gain is counted. One that runs out of steps may have up to 50 meV left. The size correction (after Kumagai and Oba) uses a static permittivity of 42.", "Only the nearest neighbours are listed, so longer bonds may be left out.", "In such a compound of Bi, HSE06's gap may be too wide as well as too narrow, and the levels' depths err with it.", "The remaining notes are on the crystal's structure and ground state.", "With spin–orbit coupling a gap in r²SCAN is usually too narrow, so it needn't be nearer the real one than the gap without."], "caution": "The crystal's structure or ground state is in some doubt; see the notes after the results.", "values": {"host_band_gap_eV": 3.61, "stable_charges": [1, -1], "transition_levels": [{"charges": "+1/-1", "above_valence_band_eV": 3.13, "below_conduction_band_eV": 0.48}]}, "structure": {"cell": {"a": 10.147}, "sites": [["Bi", "24f", 0.0162, 0.1759, 0.3178], ["Si", "2a", 0, 0, 0], ["O", "8c", 0.1972, 0.1972, 0.1972], ["O", "8c", 0.4061, 0.4061, 0.4061], ["O", "24f", 0.0136, 0.3667, 0.7503]], "relaxed_in": "r²SCAN", "starting_structure": "a measured one from the Crystallography Open Database"}, "ground_state": {"method": "r²SCAN", "program": "our DFT code", "energy_above_hull_meV_per_atom": 0, "magnetic_order": "none"}, "notes_on_the_results": {"notes": ["VASP then ran HSE06 on two of the defect's structures and on the perfect cell, with the atoms held. Those are the states that were stable in r²SCAN or might become so, and the hybrid hasn't tested any other charge. The valence-band top is the perfect cell's highest level, moved by r²SCAN's step from its k-point to the true top, and the gap of 3.6 eV is HSE06's by our DFT code. These values leave out spin–orbit coupling, which narrows the ground state's gap by 0.35 eV.", "As the Fermi level rises through the gap, the defect's charge goes from +1 to −1. (+1/−1) lies 3.13 eV above the valence-band top and 0.48 eV below the conduction-band bottom. It takes more than one electron at once (negative U), and there the charge 0 lies 0.47 eV higher by a hydrogen-like estimate.", "Counting from the valence-band top, the study from r²SCAN's energies, in the same gap, has (+1/−1) at 2.96 eV.", "At a charge of +1, it has 4 O at 1.71 Å, where Si had 4 O at 1.65 Å. At a charge of −1, it has 3 O at 1.80 Å, where Si had 4 O at 1.65 Å (of which 1 O is now 2.96 Å away), and one O atom has moved 1.2 Å away from the defect's site.", "The remaining notes are on the crystal's structure and ground state.", "The ground state's band edges weren't searched for again with spin–orbit coupling, so its gap with that may be too wide.", "Without spin–orbit coupling, a wide gap in r²SCAN of an oxide of Bi is typically within about 10% of the measured edge of absorption."]}, "run_times": {"this_property": ["Our DFT code, r²SCAN single point (33 atoms, 5×5×5 k-mesh): 23 s on 16 vCPUs (AMD EPYC).", "Our DFT code, HSE06 single point with band energies (33 atoms, 3×3×3 k-mesh, bands at 2 k-points): 2.2 min on 16 vCPUs (AMD EPYC).", "Our DFT code, r²SCAN single point with band energies (33 atoms, 32 k-points, bands at 4 k-points): 27 s on 4 vCPUs (AMD EPYC).", "Our DFT code, r²SCAN DFPT Γ-point phonons, permittivity and Born charges with their ground state (33 atoms, 3×3×3 k-mesh, further k-points of its own for the field's response): 2.7 min on 16 vCPUs (AMD EPYC).", "pydefect, finite-size charge corrections, 13 runs: 2 to 3 s each on 4 vCPUs, summing to 28 s.", "Its runs, timed or not, include those on the perfect crystal, and the semilocal search for the defect's structures."]}}